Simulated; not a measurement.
{"material": "amorphous Zr₀.₉Zn₀.₁O₁.₉ on GaN", "family": "amorphous insulators on GaN and silicon carbide", "design": {"channel": "GaN", "host": "Zr", "guest": "Zn", "share": 0.1, "nitrogen": 0}, "what": "one cell of amorphous Zr₀.₉Zn₀.₁O₁.₉", "formula": "Zn4Zr32O68", "method": "Quenched from the melt with the learned potential PET-MAD, which also gave the vibrations, and relaxed with its cell in r²SCAN (our DFT code). The gap with vibrations is from one snapshot, so its difference from the gap at rest is noisy. A gap is at Γ. It passes over one filled level for every 20 anions, and up to as many empty ones that are spread over fewer than ten atoms. The optical permittivity is from r²SCAN in VASP.", "check_against_measurements": {"summary": "Barriers for holes were compared with 18 photoemission values from three groups, mostly of simple oxides on GaN. A change of insulator within one group's values was 0.63 eV off, against 1.03 eV for predicting no change, but among the metal oxides alone it was hardly better than predicting no change. Barriers for electrons failed the same check (1.6 eV off, no better than no change), and oxynitrides, the interface's own dipole and the other properties are unchecked.", "properties": {"barrier for holes": {"bar": "missed, with an error in a change of 0.63 eV, where 0.5 was allowed and predicting no change gives 1.03", "least_change_taken_as_resolved": "0.65 eV"}}, "failed": {"barrier for electrons": "an error in a change of 1.63 eV, against a bar of 0.50 and 1.60 for predicting no change"}}, "known_limit": "Against 12 measured cases on GaN and SiC, ten of this method's conduction edges were within about 0.8 eV, as often high as low. MgO's was about 3 eV too low, and that of an oxide of Al and Ti 1.5 eV too high. So a change in the barrier for electrons between insulators was no better than predicting none.", "caveats": ["By our own rule, a cell is partly crystallised if its cations' strongest Bragg peak is over half a perfect crystal's. Glassy ones have 0.15 to 0.4 of it, and some lie between.", "The hybrid's gaps of these glasses can miss those of real films by about 2 eV either way. Silica's is 9.9 eV against a measured 8.9 (Afanas'ev and Stesmans, 2000), and MgO's barriers on GaN are 2.3 eV for holes and 0.1 for electrons, against a measured 1.2 and 2.8 (Supardan and colleagues, 2019)."], "quench_ps": 14.7, "partly_crystallised": false, "density_g_cm3": 5.257, "optical_permittivity_zz": 4.445, "gap_ev": {"r2scan": 3.814, "hse06": 4.881, "dielectric_dependent_pbe0": 5.412, "dielectric_dependent_pbe0_with_vibrations": 5.332}, "cations": {"Zn": {"anions_around": 4.0, "median_bond_angstrom": 2.007}, "Zr": {"anions_around": 6.469, "median_bond_angstrom": 2.132}}, "largest_force_left_ev_angstrom": 0.028, "structure_from_learned_potential": {"lattice_angstrom": [[11.094, 0.0, 0.0], [0.0, 11.094, 0.0], [0.0, 0.0, 11.094]], "sites_fractional": [["O", 0.5803, 0.5741, 0.0458], ["Zr", 0.4488, 0.4583, 0.4999], ["Zr", 0.3156, 0.9623, 0.521], ["Zr", 0.5784, 0.5718, 0.2268], ["O", 0.5628, 0.6142, 0.4886], ["O", 0.1009, 0.6715, 0.0279], ["O", 0.676, 0.788, 0.6035], ["Zr", 0.7046, 0.3145, 0.4244], ["Zr", 0.9115, 0.4464, 0.617], ["Zr", 0.484, 0.7446, 0.5959], ["O", 0.9458, 0.4145, 0.8008], ["O", 0.8049, 0.4735, 0.4525], ["Zr", 0.5087, 0.4489, 0.9194], ["Zr", 0.9471, 0.3795, 0.1672], ["O", 0.5393, 0.1766, 0.4159], ["O", 0.369, 0.0428, 0.9734], ["O", 0.6961, 0.0907, 0.9438], ["O", 0.0035, 0.1444, 0.7309], ["Zr", 0.0415, 0.9632, 0.7673], ["O", 0.9081, 0.539, 0.0796], ["Zr", 0.7903, 0.9352, 0.9973], ["Zn", 0.2707, 0.6837, 0.0053], ["O", 0.6812, 0.1118, 0.6193], ["O", 0.8812, 0.8195, 0.121], ["O", 0.5124, 0.2918, 0.7942], ["Zr", 0.5733, 0.7292, 0.922], ["O", 0.6162, 0.3239, 0.0039], ["Zr", 0.2056, 0.6667, 0.6668], ["O", 0.8625, 0.9548, 0.6681], ["Zr", 0.2338, 0.2798, 0.1004], ["O", 0.1001, 0.3947, 0.008], ["O", 0.6346, 0.8423, 0.0582], ["Zr", 0.0001, 0.6778, 0.178], ["O", 0.0773, 0.4897, 0.5614], ["O", 0.8922, 0.2672, 0.0209], ["O", 0.7291, 0.8429, 0.8394], ["O", 0.1356, 0.9861, 0.5981], ["Zr", 0.1488, 0.5427, 0.3944], ["O", 0.887, 0.7506, 0.5167], ["O", 0.4311, 0.9581, 0.2849], ["O", 0.3796, 0.7943, 0.4571], ["O", 0.5171, 0.0556, 0.79], ["Zr", 0.8687, 0.932, 0.2717], ["O", 0.8329, 0.2905, 0.583], ["O", 0.0571, 0.207, 0.4941], ["O", 0.3477, 0.5291, 0.9588], ["Zn", 0.2461, 0.4264, 0.8646], ["O", 0.4643, 0.7079, 0.2351], ["O", 0.5675, 0.582, 0.8132], ["Zn", 0.5724, 0.869, 0.2187], ["O", 0.7833, 0.146, 0.407], ["O", 0.1916, 0.9184, 0.3799], ["Zr", 0.2018, 0.2145, 0.6132], ["O", 0.2419, 0.8532, 0.1166], ["O", 0.7858, 0.3241, 0.2341], ["O", 0.2803, 0.1277, 0.4307], ["O", 0.3057, 0.8227, 0.676], ["O", 0.8044, 0.5849, 0.652], ["O", 0.0323, 0.0165, 0.1944], ["Zr", 0.4254, 0.1466, 0.2736], ["O", 0.186, 0.9268, 0.8696], ["O", 0.3296, 0.0916, 0.6687], ["O", 0.1717, 0.307, 0.7667], ["O", 0.0836, 0.2749, 0.2357], ["O", 0.0045, 0.5154, 0.2854], ["Zr", 0.7266, 0.2085, 0.0935], ["Zr", 0.3092, 0.804, 0.2769], ["Zr", 0.0177, 0.2574, 0.8796], ["Zr", 0.846, 0.7529, 0.7065], ["O", 0.9838, 0.7912, 0.3213], ["O", 0.3088, 0.4752, 0.3908], ["Zr", 0.1155, 0.1107, 0.3335], ["Zr", 0.5041, 0.1996, 0.6425], ["O", 0.6996, 0.8979, 0.3421], ["Zr", 0.0428, 0.8454, 0.4915], ["O", 0.3573, 0.3054, 0.2224], ["Zr", 0.6511, 0.9537, 0.7019], ["O", 0.0398, 0.7882, 0.6886], ["O", 0.2457, 0.1063, 0.1838], ["O", 0.5069, 0.9551, 0.5644], ["Zr", 0.0004, 0.5565, 0.9186], ["O", 0.1832, 0.666, 0.2588], ["O", 0.3679, 0.2967, 0.9723], ["Zr", 0.1518, 0.9949, 0.0531], ["O", 0.1395, 0.1634, 0.9765], ["O", 0.5497, 0.1444, 0.1385], ["O", 0.9648, 0.0047, 0.4223], ["O", 0.726, 0.6443, 0.2844], ["O", 0.9633, 0.9778, 0.9329], ["O", 0.7923, 0.0437, 0.1492], ["Zr", 0.7451, 0.6464, 0.4649], ["O", 0.5175, 0.8276, 0.7649], ["O", 0.1533, 0.5767, 0.8093], ["O", 0.5881, 0.3523, 0.5657], ["Zr", 0.5026, 0.1649, 0.946], ["Zr", 0.8859, 0.1201, 0.5573], ["Zn", 0.6281, 0.0254, 0.4334], ["O", 0.356, 0.3131, 0.5833], ["O", 0.1555, 0.6989, 0.4944], ["O", 0.8964, 0.6823, 0.8614], ["O", 0.3997, 0.7809, 0.9424], ["O", 0.3679, 0.5892, 0.6229], ["O", 0.5651, 0.4273, 0.3404], ["Zr", 0.3698, 0.9303, 0.8328]]}, "structure_after_r2scan": {"lattice_angstrom": [[10.991, -0.157, 0.357], [-0.157, 11.075, 0.049], [0.357, 0.049, 11.091]], "sites_fractional": [["O", 0.566, 0.5713, 0.0595], ["Zr", 0.4463, 0.4536, 0.5036], ["Zr", 0.3303, 0.9712, 0.5043], ["Zr", 0.584, 0.583, 0.2381], ["O", 0.5621, 0.6202, 0.4722], ["O", 0.075, 0.6696, 0.0451], ["O", 0.6777, 0.7811, 0.6006], ["Zr", 0.7118, 0.3151, 0.4258], ["Zr", 0.9072, 0.448, 0.6275], ["Zr", 0.4818, 0.7463, 0.5892], ["O", 0.948, 0.4125, 0.8034], ["O", 0.8139, 0.4736, 0.4541], ["Zr", 0.5037, 0.433, 0.9416], ["Zr", 0.9521, 0.379, 0.1625], ["O", 0.5481, 0.1862, 0.4171], ["O", 0.3681, 0.0236, 0.9768], ["O", 0.6945, 0.0927, 0.9412], ["O", 0.0279, 0.143, 0.731], ["Zr", 0.0474, 0.9576, 0.7628], ["O", 0.8808, 0.5254, 0.0748], ["Zr", 0.7741, 0.9353, 0.9929], ["Zn", 0.2537, 0.6655, 0.0494], ["O", 0.6851, 0.1098, 0.6189], ["O", 0.8598, 0.827, 0.1169], ["O", 0.528, 0.2825, 0.8016], ["Zr", 0.5539, 0.7207, 0.9264], ["O", 0.6236, 0.3216, 0.007], ["Zr", 0.195, 0.6606, 0.646], ["O", 0.8638, 0.9524, 0.66], ["Zr", 0.2447, 0.3097, 0.0952], ["O", 0.0902, 0.4028, 0.0092], ["O", 0.6113, 0.8445, 0.0559], ["Zr", 0.9388, 0.6761, 0.1771], ["O", 0.0726, 0.5163, 0.565], ["O", 0.8959, 0.2616, 0.0225], ["O", 0.719, 0.8347, 0.8363], ["O", 0.14, 0.9911, 0.5869], ["Zr", 0.1483, 0.5351, 0.3772], ["O", 0.8925, 0.7455, 0.5109], ["O", 0.4334, 0.9785, 0.3178], ["O", 0.3794, 0.7961, 0.4576], ["O", 0.5142, 0.0423, 0.7892], ["Zr", 0.8751, 0.9459, 0.2632], ["O", 0.8365, 0.2906, 0.5864], ["O", 0.06, 0.212, 0.4947], ["O", 0.3229, 0.4926, 0.9918], ["Zn", 0.2461, 0.4472, 0.8481], ["O", 0.4757, 0.7226, 0.2475], ["O", 0.5466, 0.5684, 0.828], ["Zn", 0.5663, 0.8843, 0.2258], ["O", 0.7934, 0.1476, 0.4054], ["O", 0.1972, 0.9292, 0.3729], ["Zr", 0.2008, 0.2046, 0.614], ["O", 0.2442, 0.8531, 0.1356], ["O", 0.7845, 0.3203, 0.2364], ["O", 0.2831, 0.1452, 0.4303], ["O", 0.2984, 0.8198, 0.6717], ["O", 0.7926, 0.5819, 0.6562], ["O", 0.0425, 0.0312, 0.1911], ["Zr", 0.4266, 0.1714, 0.2787], ["O", 0.1785, 0.9334, 0.878], ["O", 0.3356, 0.0865, 0.6611], ["O", 0.1803, 0.3161, 0.7656], ["O", 0.093, 0.2893, 0.2394], ["O", 0.0011, 0.5215, 0.2738], ["Zr", 0.7274, 0.211, 0.0961], ["Zr", 0.3013, 0.7878, 0.2902], ["Zr", 0.0298, 0.2546, 0.8825], ["Zr", 0.8436, 0.7511, 0.7046], ["O", 0.9875, 0.7969, 0.3036], ["O", 0.2941, 0.4527, 0.4166], ["Zr", 0.1218, 0.122, 0.3325], ["Zr", 0.5089, 0.2013, 0.6498], ["O", 0.7028, 0.903, 0.3368], ["Zr", 0.0466, 0.8509, 0.4786], ["O", 0.3695, 0.3297, 0.2139], ["Zr", 0.6512, 0.9462, 0.6962], ["O", 0.0422, 0.7862, 0.6728], ["O", 0.2625, 0.1242, 0.1872], ["O", 0.5159, 0.9478, 0.5625], ["Zr", 0.9946, 0.5575, 0.9211], ["O", 0.2376, 0.6246, 0.2357], ["O", 0.3816, 0.2738, 0.9756], ["Zr", 0.1873, 0.0048, 0.0618], ["O", 0.1459, 0.1751, 0.987], ["O", 0.5469, 0.1368, 0.1395], ["O", 0.9677, 0.0067, 0.4185], ["O", 0.7505, 0.6429, 0.2796], ["O", 0.9353, 0.9768, 0.9049], ["O", 0.7906, 0.047, 0.1435], ["Zr", 0.7498, 0.6415, 0.4691], ["O", 0.5097, 0.8137, 0.7635], ["O", 0.1553, 0.5891, 0.807], ["O", 0.5925, 0.3589, 0.5682], ["Zr", 0.5116, 0.1478, 0.9467], ["Zr", 0.8848, 0.1202, 0.5559], ["Zn", 0.6265, 0.03, 0.4256], ["O", 0.3642, 0.3087, 0.5973], ["O", 0.1653, 0.7039, 0.4545], ["O", 0.8973, 0.6804, 0.855], ["O", 0.3768, 0.7612, 0.944], ["O", 0.3653, 0.5887, 0.6203], ["O", 0.5666, 0.4305, 0.3415], ["Zr", 0.3621, 0.914, 0.8283]]}, "run_times": ["r²SCAN and HSE06 on the channel's crystal in our DFT code (4 atoms): 11 s on 16 vCPUs (Intel Xeon).", "melt, quench and vibrations of the glass with PET-MAD, 6 runs (104 atoms): 1,054 to 2,416 s each on 4 vCPUs (AMD EPYC, Intel Xeon).", "r²SCAN relaxation of the glass in our DFT code, 6 runs (104 atoms): 164 to 324 s each on 16 vCPUs (AMD EPYC, Intel Xeon).", "levels of the glass in our DFT code, once with HSE06 and twice with dielectric-dependent PBE0, 6 runs (104 atoms): 260 to 695 s each on 16 vCPUs (AMD EPYC, Intel Xeon).", "melt and quench of the insulator on the channel with PET-MAD, 10 runs (284 atoms): 1,395 to 2,410 s each on 16 vCPUs (AMD EPYC).", "r²SCAN relaxation of the stack in our DFT code, 10 runs (374 atoms): 320 to 895 s each on 16 vCPUs (AMD EPYC, Intel Xeon)."]}